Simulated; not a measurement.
{"formula": "YMg6Ni6", "space_group": "Immm", "property": "plasma frequency and Fermi velocity", "method": {"name": "r²SCAN", "program": "The DFT code and BoltzTraP2 26.3.1", "known_error": "In our tests on 28 metals, its plasma frequencies missed the measured ones by 13% in the median and were mostly too high, most of all in the magnets Fe and FeSn, at 1.7 and 2.6 times the measured."}, "notes": ["BoltzTraP2 interpolated the bands from 3357 irreducible k-points. The sums over the Fermi surface are at 300 K, without spin–orbit coupling. The plasma frequency is Drude's, unscreened. All electrons are taken to have one mean free path λ, which isn't calculated. Correlations that make electrons heavier are left out."], "structure": {"cell": {"a": 5.083, "b": 8.719, "c": 8.937}, "sites": [["Y", "2a", 0, 0, 0], ["Mg", "4g", 0, 0.3343, 0], ["Mg", "4i", 0, 0, 0.3471], ["Mg", "4j", 0.5, 0, 0.1904], ["Ni", "4h", 0, 0.2697, 0.5], ["Ni", "8k", 0.25, 0.25, 0.25]], "relaxed_in": "r²SCAN", "starting_structure": "a calculated one from the Alexandria database"}, "values": {"plasma_frequency_eV": 3.66, "rms_fermi_velocity_1e5_m_per_s": 3.98, "resistivity_times_mean_free_path_1e-16_ohm_m2": 15.9, "lowest_plasma_frequency_eV": 2.96, "highest_plasma_frequency_eV": 4.71, "resistivity_times_mean_free_path_along_best_axis_1e-16_ohm_m2": 10.4, "resistivity_times_mean_free_path_along_worst_axis_1e-16_ohm_m2": 21.9}, "ground_state": {"method": "r²SCAN", "program": "dft", "energy_above_hull_meV_per_atom": 82, "magnetic_order": "none"}, "notes_on_the_results": {"notes": ["The plasma frequency is 4.71 eV along b, 3.03 along a and 2.96 along c, with a root mean square of 3.66. On their own k-mesh, these sums have 0.49 states per eV and atom at the Fermi level.", "The resistivity times λ is 10.4 × 10⁻¹⁶ Ω m² along b, 21.1 along a and 21.9 along c, with a harmonic mean of 15.9."]}, "run_times": {"this_property": ["r²SCAN single point with band energies, 13 runs (13 atoms, 256 k-points): from 14 s (bands at 320 k-points) to 55 s (bands at 840 k-points) on 16 vCPUs, summing to 6.4 min.", "BoltzTraP2, band interpolation and Boltzmann transport, 4 runs (13 atoms, 8 bands): from 3 s (71 irreducible k-points) to 9 s (1,220 irreducible k-points) on 4 vCPUs (AMD EPYC), summing to 20 s.", "BoltzTraP2, band interpolation and Boltzmann transport (13 atoms, 8 bands, 3,357 irreducible k-points): 36 s on 32 vCPUs (AMD EPYC).", "Together these used 2.1 vCPU-hours."]}}